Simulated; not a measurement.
{"formula": "Ca3Au2Zn", "space_group": "Pnma", "property": "orbital make-up of the electronic states", "method": {"name": "r²SCAN, with Löwdin's projections of the states", "program": "our DFT code", "known_error": "In our tests on 61 crystals, our DFT code and VASP agreed within 0.05 eV on a centre and 1 point on a share nine times in ten, but another choice of orbitals often changes a share by 10 to 60% of itself, and typically moves a centre by 0.1 eV, or by 0.3 for an early metal's d and 0.7 for a metal's p."}, "notes": ["Our DFT code projects the states on free atoms' orbitals, made orthogonal by Löwdin's method, and our own script averages over energy, so counts and shares are approximate.", "A shell's centre is the mean energy of the middle 80% of its filled states, over all its element's atoms, and its marks are the means around their 10% and 90% points. Its count includes its share of the bonds, so a formally empty shell has one too.", "In our tests against measurement (in arXiv:1505.05245 and arXiv:2007.11150), r²SCAN put the d states of Zn and Cd 1.6 to 3.2 eV too high.", "Energies are from the Fermi level, and states are counted down to −12 eV, or −17 for Zn 3d. A shell may have gaps between its marks, so its centre is a mean and needn't be a level. Weight in a distant band can pull a mark far out, and the centre too.", "Densities of states are of both spins, and are converged to about 5%, except beside narrow peaks and in dips. Those at the Fermi level are averaged over about 0.1 eV, so beside a steep edge they take in its tail.", "The empty d shell of Ca is projected on for the shares, and not for the counts.", "The d shell of Ca is wide enough to take in part of the neighbours' states, so its weight at the Fermi level can be too high.", "These states are calculated without spin–orbit coupling, which would split Au 5d."], "caution": "Some of these results are doubtful; see the notes after them.", "structure": {"cell": {"a": 11.908, "b": 4.339, "c": 11.981}, "sites": [["Ca", "4c", 0.0513, 0.25, 0.1226], ["Ca", "4c", 0.2052, 0.25, 0.8056], ["Ca", "4c", 0.3757, 0.25, 0.0637], ["Au", "4c", 0.308, 0.25, 0.4948], ["Au", "4c", 0.4778, 0.25, 0.8151], ["Zn", "4c", 0.128, 0.25, 0.3697]], "relaxed_in": "r²SCAN", "starting_structure": "a calculated one from the Alexandria database"}, "values": {"filled_shells": {"Au 5d": {"electrons_per_atom": 9.8, "centre_eV": -4.83, "lower_mark_eV": -5.4, "upper_mark_eV": -4.5}, "Zn 3d": {"electrons_per_atom": 10.0, "centre_eV": -7.73, "lower_mark_eV": -7.8, "upper_mark_eV": -7.3}}, "states_at_the_fermi_level_per_eV_per_atom": 0.6, "mean_states_per_eV_per_atom_in_ranges_from_the_fermi_level": {"−1.5 to 0 eV": 0.4, "−0.3 to 0 eV": 0.47, "0 to 0.3 eV": 0.61, "0 to 1.5 eV": 0.75}, "shares_at_the_fermi_level_percent": {"Ca 3d": 43, "Au 5d": 3, "the rest": 54}, "states_at_the_fermi_level_per_eV_per_atom_of_its_element": {"Ca 3d": 0.52, "Au 5d": 0.047, "Zn 3d": 0.006}}, "ground_state": {"method": "r²SCAN", "program": "our DFT code", "energy_above_hull_meV_per_atom": 19, "magnetic_order": "none"}, "notes_on_the_results": {"notes": ["Within 1.5 eV of the Fermi level the density of states, per eV and atom and averaged over about 0.1 eV, is highest (0.97) at +1.15 eV. Within 1.5 eV of the Fermi level it is lowest (0.29) at −1.30 eV.", "The rest of the states lies in shells that aren't named, such as most elements' outer s, or in no orbital, as between the atoms. At the Fermi level it is so large that the named shells are a poor description. Most metals' empty p shells aren't projected on, so their neighbours' counts and shares take in part of that weight."]}, "run_times": {"this_property": ["Our DFT code, r²SCAN single point with density of states, 2 runs (24 atoms, 72 k-points, 540-point k-mesh for the density of states): 91 s to 3.1 min each on 16 vCPUs.", "Of these, the runs added for the analysis of the shells (methods run: r²SCAN) used 49 vCPU-minutes.", "Of these, the runs added for the analysis of the Fermi level (methods run: r²SCAN) used 24 vCPU-minutes.", "A calculation may also rest on runs that weren't added for it."]}}